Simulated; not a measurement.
{"film": "amorphous In–Ga oxide (In:Ga = 1:5)", "defect": "none", "method": "Plane-wave PAW DFT in VASP 6.6.1, with the potentials In_d, Ga_d_GW, Zn, O and H, at 450 eV, in a periodic amorphous cell of about 72 metal atoms, made self-consistent at the one k-point (¼, ¼, ¼). Each run begins with a rough one in PBEsol, which in a charged cell gives a BRMIX warning, as it starts from neutral atoms. Every run is a single point at a structure that r²SCAN relaxed in our DFT code, in a cell that a learned potential had quenched. r²SCAN and LAK are meta-GGAs, and HSE06 is a screened hybrid. A quadrupole coupling, as NMR sees it, is C_Q = eQV_zz/h, where V_zz is the largest principal value in size of the electric field gradient at the nucleus, with the atoms at rest and no spin. η is that tensor's asymmetry, from 0 to 1, and near 1 the sign of C_Q means little. Q is 2.85783 for ²H, −25.58 for ¹⁷O, 772 for ¹¹⁵In, 107 for ⁷¹Ga and 122 for ⁶⁷Zn, in mb (Pyykkö, Mol. Phys. 116, 1328, 2018), the last good to 8%. The cores are frozen, so their polarisation is left out. Semicore r²SCAN frees the s and p shells under the metals' d shells, with their _sv_GW potentials at 520 eV. In, Ga and Zn count as bonded to O within 2.65, 2.35 and 2.5 Å, and to H within 2.45, 2.2 and 2.25, and H to O within 1.3.", "film's_making": "The film is modelled by 8 cubic, periodic and stoichiometric cells of 180 atoms, with no surface and no hydrogen of their own. A learned potential cooled each from a melt, at 10 K/ps from 1,900 to 700 K, at no pressure. r²SCAN relaxed the cells to zero pressure, though a cube keeps a shear stress of about 1 GPa, and aged them: it put a vacancy (neutral, and +2) or a proton at each O, or a hydride beside each metal atom, relaxed, undid that and relaxed again, and kept any form that was over 0.04 eV lower with no O–O or metal–metal bond. A wider search can still find lower ones. A sputtered or ALD film isn't made so, and its structure may differ.", "known_errors": "Against PySCF's r²SCAN with all electrons in 11 small molecules, the gradients at In, Ga and Zn were on average 10 to 12% too small with the usual potentials, and 2 to 4% with semicore ones, which free the next s and p shells. With either they were about 4% too small at O, and 3% too large at H. In four cells of amorphous InGaZnO₄, semicore potentials raised In's by 10%, Ga's by 9% and Zn's by 4%. No value here is corrected for that. In five defects' cells with the usual potentials, a cutoff of 600 eV or four k-points moved an element's in r²SCAN by under 1% on average. No larger cell was tried, and no second code has repeated a film.", "lab_check": "Against seven measured couplings of Zn, Ga and O in crystalline oxides and hydroxides, r²SCAN's median miss was 20%, which misses our bar of 15%, LAK's 20% and HSE06's 18%. r²SCAN's were 20 to 26% too small at three Ga, 43% at the one Zn, and up to 17% too large at three O. With semicore potentials, which we tried afterwards, its median miss was 18%. We found none at In or H, or in a film.", "series": "Quadrupole couplings: perfect cells of amorphous In–Ga oxide (In:Ga = 1:5)", "cell": {"name": "cell 6", "atoms": "In12 Ga60 O108", "side_Å": 13.13, "film's_density_g/cm³": 5.5}, "¹¹⁵In": {"columns": "the atom (and its neighbours), its shortest and longest bonds in Å, C_Q in MHz in r²SCAN, LAK, HSE06 and semicore r²SCAN, and η in r²SCAN", "rows": ["0 (6 O) 2.05 2.48 -235 -234 -247 -251 0.56", "1 (5 O) 2.08 2.27 -110 -110 -117 -120 0.86", "2 (5 O) 2.07 2.16 330 325 345 361 0.13", "3 (5 O) 2.08 2.16 293 290 307 314 0.41", "4 (5 O) 2.07 2.29 -282 -280 -301 -316 0.81", "5 (6 O) 2.13 2.60 -179 -178 -189 -199 0.86", "6 (6 O) 2.11 2.46 180 180 190 179 0.31", "7 (6 O) 2.12 2.25 -119 -118 -126 -122 0.17", "8 (6 O) 2.10 2.31 -156 -154 -166 -176 0.90", "9 (6 O) 2.11 2.43 -155 -152 -163 -185 0.29", "10 (6 O) 2.07 2.42 273 268 284 294 0.85", "11 (5 O) 2.08 2.34 -194 -190 -203 -211 0.72"], "mean_size_of_C_Q_MHz": {"all": {"r²SCAN": 209, "LAK": 207, "HSE06": 220, "semicore r²SCAN": 227}, "the 5 with 5 O": {"r²SCAN": 242, "LAK": 239, "HSE06": 255, "semicore r²SCAN": 265}, "the 7 with 6 O": {"r²SCAN": 185, "LAK": 183, "HSE06": 195, "semicore r²SCAN": 201}}}, "⁷¹Ga": {"columns": "the atom (and its neighbours), its shortest and longest bonds in Å, C_Q in MHz in r²SCAN, LAK, HSE06 and semicore r²SCAN, and η in r²SCAN", "rows": ["12 (5 O) 1.89 2.00 13.0 13.0 13.4 13.9 0.19", "13 (4 O) 1.82 1.84 -10.5 -10.5 -10.9 -11.4 0.78", "14 (5 O) 1.84 2.10 -14.4 -14.5 -15.1 -15.1 0.74", "15 (4 O) 1.83 1.88 12.9 12.9 13.5 14.1 0.77", "16 (5 O) 1.85 2.27 -13.7 -13.7 -14.2 -14.8 0.52", "17 (4 O) 1.85 1.89 23.9 24.1 25.0 26.3 0.77", "18 (5 O) 1.85 2.10 -20.3 -20.5 -21.1 -22.0 0.51", "19 (4 O) 1.82 1.89 -17.8 -17.6 -18.4 -19.5 0.78", "20 (4 O) 1.79 1.89 -20.3 -20.2 -21.4 -22.5 0.44", "21 (4 O) 1.80 1.90 -19.1 -19.2 -20.2 -20.6 0.92", "22 (4 O) 1.81 1.87 -15.5 -15.4 -16.2 -16.5 0.75", "23 (5 O) 1.83 2.26 23.5 23.7 24.4 25.7 0.57", "24 (4 O) 1.81 1.86 -16.9 -16.8 -17.6 -18.6 0.50", "25 (4 O) 1.77 1.87 -15.0 -14.8 -15.6 -16.1 0.57", "26 (4 O) 1.83 1.85 5.3 5.3 5.6 5.8 0.76", "27 (5 O) 1.86 2.21 -20.2 -20.5 -21.0 -21.9 0.98", "28 (4 O) 1.83 1.88 17.3 17.4 17.9 18.6 0.06", "29 (4 O) 1.83 1.89 -16.1 -16.2 -16.8 -17.6 0.44", "30 (4 O) 1.81 1.87 -14.5 -14.5 -15.2 -15.8 0.57", "31 (4 O) 1.81 1.89 -15.8 -15.7 -16.3 -17.3 0.34", "32 (4 O) 1.82 1.88 13.0 12.9 -13.3 14.1 0.98", "33 (4 O) 1.84 1.96 -28.3 -28.6 -29.4 -30.2 0.66", "34 (4 O) 1.78 1.95 21.2 21.4 22.1 23.3 0.82", "35 (5 O) 1.92 2.03 16.7 16.7 17.1 18.3 0.93", "36 (4 O) 1.81 1.91 26.7 26.8 27.5 29.1 0.28", "37 (4 O) 1.78 1.94 -17.2 -17.2 -18.0 -18.8 0.91", "38 (5 O) 1.85 2.03 11.3 11.4 11.7 12.0 0.49", "39 (5 O) 1.85 2.30 -10.1 10.1 -10.3 -10.7 0.96", "40 (5 O) 1.86 2.06 10.4 10.7 10.8 11.1 0.72", "41 (4 O) 1.79 1.89 24.7 24.8 25.6 26.5 0.53", "42 (4 O) 1.82 1.86 11.3 11.3 11.6 12.5 0.71", "43 (4 O) 1.82 1.89 11.5 11.6 11.9 12.2 0.86", "44 (4 O) 1.82 1.96 -19.2 -19.3 -20.2 -20.6 0.41", "45 (4 O) 1.83 1.92 20.1 20.1 20.8 21.4 0.27", "46 (4 O) 1.82 1.89 10.7 10.7 11.2 11.4 0.33", "47 (5 O) 1.85 1.99 9.3 9.2 9.5 10.4 0.75", "48 (4 O) 1.81 1.88 -12.0 -12.1 -12.6 -12.9 0.96", "49 (4 O) 1.82 1.91 -10.0 -10.1 -10.6 -11.0 0.84", "50 (4 O) 1.84 1.88 9.3 9.4 9.7 10.6 0.76", "51 (5 O) 1.84 2.07 -14.4 -14.6 -15.0 -15.6 0.68", "52 (4 O) 1.80 1.88 -15.6 -15.6 -16.3 -17.0 0.71", "53 (4 O) 1.82 1.89 -13.0 -13.0 -13.6 -14.0 0.55", "54 (4 O) 1.84 1.90 17.0 17.0 17.5 18.0 0.86", "55 (5 O) 1.91 2.00 14.6 14.7 15.1 15.4 0.87", "56 (4 O) 1.84 1.88 19.3 19.2 19.9 21.1 0.44", "57 (5 O) 1.87 2.11 13.1 13.0 13.5 14.1 0.55", "58 (4 O) 1.81 1.88 22.5 22.3 23.2 24.6 0.49", "59 (5 O) 1.82 2.25 26.6 27.2 27.6 27.8 0.37", "60 (4 O) 1.84 1.87 -17.1 -17.1 -17.8 -18.8 0.82", "61 (5 O) 1.90 1.98 13.0 13.0 13.5 14.1 0.53", "62 (4 O) 1.83 1.90 14.9 14.9 15.6 16.4 0.85", "63 (5 O) 1.86 2.14 -16.0 -16.2 -16.6 -17.0 0.83", "64 (4 O) 1.82 1.89 -15.3 -15.2 -15.8 -16.9 0.19", "65 (4 O) 1.81 1.84 -6.9 -6.8 -7.1 -7.5 0.36", "66 (4 O) 1.79 1.88 -14.8 -14.8 -15.4 -16.5 0.71", "67 (5 O) 1.87 1.99 -11.4 -11.4 -11.8 -12.5 0.25", "68 (5 O) 1.90 1.99 -10.5 -10.4 -10.9 -10.9 0.91", "69 (4 O) 1.78 1.88 -16.0 -15.9 -16.8 -17.7 0.46", "70 (4 O) 1.77 1.86 -15.0 -15.0 -15.9 -16.3 0.60", "71 (4 O) 1.81 1.90 -19.9 -19.8 -20.7 -22.0 0.45"], "mean_size_of_C_Q_MHz": {"all": {"r²SCAN": 15.8, "LAK": 15.8, "HSE06": 16.4, "semicore r²SCAN": 17.1}, "the 41 with 4 O": {"r²SCAN": 16.2, "LAK": 16.2, "HSE06": 16.8, "semicore r²SCAN": 17.6}, "the 19 with 5 O": {"r²SCAN": 14.9, "LAK": 15.0, "HSE06": 15.4, "semicore r²SCAN": 16.0}}}, "¹⁷O": {"columns": "the atom (and its neighbours), its shortest and longest bonds in Å, C_Q in MHz in r²SCAN, LAK, HSE06 and semicore r²SCAN, and η in r²SCAN", "rows": ["72 (InGa2) 1.82 2.18 5.39 5.05 5.57 5.41 0.40", "73 (InGa2) 1.79 2.10 4.76 4.38 4.99 4.77 0.53", "74 (InGa2) 1.87 2.08 4.73 4.38 4.93 4.74 0.54", "75 (Ga3) 1.87 1.92 4.82 4.60 4.92 4.83 0.15", "76 (InGa2) 1.86 2.11 5.70 5.25 5.94 5.71 0.52", "77 (Ga3) 1.82 1.94 5.96 5.61 6.15 5.99 0.53", "78 (Ga3) 1.88 1.90 5.93 5.60 6.08 5.94 0.29", "79 (Ga3) 1.88 1.98 6.62 6.23 6.81 6.63 0.52", "80 (Ga3) 1.86 1.90 5.05 4.67 5.30 5.07 0.59", "81 (InGa2) 1.85 2.08 5.46 5.05 5.68 5.46 0.06", "82 (InGa3) 1.88 2.21 -2.35 -2.28 -2.38 -2.36 0.72", "83 (In2Ga2) 1.90 2.27 -3.79 -3.59 -3.94 -3.77 0.75", "84 (InGa2) 1.85 2.09 5.92 5.60 6.10 5.93 0.41", "85 (Ga3) 1.85 2.00 5.53 5.31 5.68 5.55 0.48", "86 (In2Ga) 1.87 2.13 4.80 4.43 5.06 4.81 0.78", "87 (InGa2) 1.87 2.12 5.49 5.19 5.67 5.49 0.31", "88 (InGa3) 1.87 2.60 5.32 5.08 5.41 5.33 0.15", "89 (Ga3) 1.84 1.89 5.98 5.52 6.22 6.00 0.16", "90 (InGa2) 1.81 2.20 5.35 4.90 5.60 5.37 0.34", "91 (InGa2) 1.81 2.22 5.20 4.90 5.39 5.20 0.47", "92 (Ga3) 1.86 1.93 5.63 5.30 5.82 5.66 0.31", "93 (Ga2) 1.77 1.79 -4.50 -4.15 -4.71 -4.52 0.81", "94 (Ga3) 1.84 1.88 5.43 5.03 5.65 5.46 0.59", "95 (Ga3) 1.85 2.10 4.29 4.11 4.38 4.30 0.85", "96 (InGa2) 1.83 2.09 5.26 4.86 5.49 5.28 0.78", "97 (Ga2) 1.81 1.83 5.62 5.37 5.77 5.64 0.69", "98 (InGa2) 1.83 2.13 6.12 5.80 6.29 6.13 0.17", "99 (Ga3) 1.86 2.03 4.12 3.91 4.21 4.12 0.27", "100 (Ga3) 1.84 1.87 4.86 4.53 5.01 4.88 0.15", "101 (InGa2) 1.85 2.18 5.37 5.04 5.54 5.39 0.84", "102 (InGa2) 1.84 2.15 5.74 5.31 5.93 5.73 0.48", "103 (InGa2) 1.82 2.14 6.27 5.90 6.48 6.29 0.30", "104 (Ga4) 1.86 2.07 -2.63 -2.51 -2.72 -2.65 0.14", "105 (Ga3) 1.82 1.89 5.20 4.83 5.42 5.21 0.59", "106 (Ga3) 1.83 2.00 5.97 5.58 6.17 5.98 0.47", "107 (Ga3) 1.83 1.93 5.21 4.85 5.40 5.22 0.17", "108 (Ga3) 1.88 1.95 6.08 5.73 6.24 6.10 0.12", "109 (InGa2) 1.83 2.43 4.48 4.14 4.65 4.49 0.61", "110 (InGa2) 1.82 2.14 5.26 4.94 5.45 5.27 0.25", "111 (Ga3) 1.82 2.08 6.39 6.02 6.56 6.41 0.57", "112 (In2Ga) 1.81 2.11 5.23 4.90 5.40 5.23 0.52", "113 (Ga3) 1.83 1.94 5.64 5.20 5.84 5.65 0.17", "114 (Ga3) 1.82 1.92 4.06 3.75 4.20 4.07 0.38", "115 (InGa2) 1.85 2.48 4.55 4.36 4.68 4.57 0.55", "116 (In2Ga2) 1.88 2.42 3.54 3.37 3.61 3.54 0.75", "117 (Ga3) 1.84 2.25 5.47 5.11 5.68 5.49 0.26", "118 (Ga3) 1.84 1.89 5.29 4.93 5.50 5.31 0.24", "119 (InGa3) 1.89 2.26 3.37 3.23 3.46 3.38 0.34", "120 (Ga3) 1.81 1.91 4.93 4.54 5.17 4.95 0.55", "121 (Ga3) 1.84 1.88 6.17 5.83 6.34 6.20 0.45", "122 (Ga2) 1.78 1.78 -5.76 -5.35 -6.00 -5.79 0.60", "123 (InGa2) 1.80 2.46 -4.90 -4.47 -5.12 -4.91 0.80", "124 (Ga3) 1.85 1.89 6.60 6.22 6.75 6.62 0.20", "125 (Ga3) 1.84 1.90 5.96 5.52 6.17 5.98 0.22", "126 (Ga2) 1.78 1.79 -4.86 -4.53 -5.04 -4.87 0.86", "127 (InGa2) 1.83 2.12 4.40 4.08 4.61 4.41 0.56", "128 (In2Ga2) 1.91 2.19 3.93 3.70 4.11 3.94 0.27", "129 (InGa2) 1.84 2.13 5.45 5.12 5.65 5.47 0.29", "130 (InGa2) 1.83 2.18 5.14 4.75 5.37 5.16 0.62", "131 (InGa2) 1.82 2.21 4.28 4.01 4.42 4.29 0.85", "132 (InGa2) 1.83 2.07 4.57 4.22 4.76 4.58 0.35", "133 (InGa2) 1.81 2.15 4.32 4.00 4.52 4.33 0.70", "134 (Ga3) 1.88 1.92 6.51 6.13 6.72 6.53 0.24", "135 (Ga3) 1.86 1.91 7.21 6.84 7.38 7.23 0.34", "136 (InGa2) 1.82 2.13 5.51 5.13 5.73 5.52 0.77", "137 (Ga3) 1.84 1.95 5.46 5.12 5.60 5.48 0.17", "138 (Ga2) 1.77 1.81 5.05 4.77 5.22 5.06 0.46", "139 (InGa2) 1.85 2.12 5.57 5.22 5.80 5.58 0.20", "140 (Ga3) 1.83 2.02 4.14 3.89 4.25 4.15 0.80", "141 (InGa2) 1.84 2.09 5.84 5.44 6.07 5.84 0.42", "142 (In2Ga2) 1.89 2.29 -2.07 -1.97 -2.14 -2.10 0.82", "143 (Ga3) 1.81 2.11 4.44 4.21 4.56 4.44 0.74", "144 (InGa2) 1.86 2.22 4.84 4.56 5.01 4.85 0.54", "145 (Ga3) 1.85 1.93 5.48 5.21 5.65 5.50 0.35", "146 (InGa2) 1.82 2.11 4.64 4.35 4.81 4.65 0.22", "147 (In2Ga) 1.90 2.26 4.93 4.54 5.20 4.94 0.50", "148 (InGa2) 1.85 2.16 5.49 5.11 5.75 5.50 0.37", "149 (InGa2) 1.83 2.25 -5.02 -4.74 -5.17 -5.03 0.76", "150 (InGa2) 1.85 2.07 5.94 5.68 6.09 5.95 0.39", "151 (InGa2) 1.82 2.05 5.23 4.92 5.43 5.24 0.33", "152 (Ga3) 1.85 1.94 6.44 6.06 6.62 6.46 0.32", "153 (InGa2) 1.84 2.10 5.14 4.73 5.35 5.15 0.49", "154 (Ga3) 1.82 1.93 6.31 5.86 6.54 6.33 0.20", "155 (Ga3) 1.83 2.30 5.56 5.24 5.73 5.57 0.32", "156 (Ga3) 1.88 1.96 5.70 5.28 5.92 5.71 0.29", "157 (InGa2) 1.82 2.09 5.99 5.54 6.21 6.01 0.38", "158 (Ga3) 1.82 1.99 5.38 5.00 5.59 5.39 0.67", "159 (InGa2) 1.82 2.21 6.06 5.72 6.24 6.08 0.47", "160 (In2Ga) 1.88 2.20 6.18 5.82 6.37 6.18 0.49", "161 (Ga2) 1.81 1.83 -4.84 -4.43 -5.09 -4.86 0.94", "162 (InGa2) 1.84 2.21 6.32 5.98 6.48 6.34 0.27", "163 (In2Ga) 1.84 2.23 6.09 5.71 6.34 6.10 0.33", "164 (Ga3) 1.81 1.98 4.74 4.46 4.89 4.75 0.57", "165 (InGa2) 1.81 2.31 4.90 4.63 5.04 4.92 0.40", "166 (InGa2) 1.83 2.19 5.87 5.46 6.10 5.89 0.26", "167 (Ga3) 1.85 2.06 5.05 4.75 5.23 5.06 0.28", "168 (Ga3) 1.85 2.10 4.41 4.11 4.60 4.43 0.46", "169 (InGa2) 1.86 2.08 5.10 4.73 5.32 5.11 0.57", "170 (InGa2) 1.81 2.10 5.01 4.66 5.21 5.01 0.30", "171 (Ga3) 1.84 1.92 6.34 5.97 6.56 6.36 0.28", "172 (InGa2) 1.83 2.18 5.46 5.00 5.71 5.48 0.54", "173 (Ga3) 1.87 1.96 4.96 4.61 5.16 4.97 0.10", "174 (InGa2) 1.82 2.21 5.99 5.62 6.18 6.01 0.44", "175 (InGa2) 1.82 2.11 5.11 4.75 5.28 5.13 0.26", "176 (Ga3) 1.83 1.96 6.15 5.71 6.39 6.17 0.10", "177 (Ga3) 1.84 1.89 5.29 4.94 5.51 5.31 0.45", "178 (InGa2) 1.80 2.18 5.24 4.82 5.45 5.24 0.36", "179 (InGa2) 1.83 2.15 5.25 4.77 5.53 5.27 0.50"], "mean_size_of_C_Q_MHz": {"all": {"r²SCAN": 5.23, "LAK": 4.9, "HSE06": 5.42, "semicore r²SCAN": 5.25}, "the 6 with 2 metals": {"r²SCAN": 5.11, "LAK": 4.77, "HSE06": 5.31, "semicore r²SCAN": 5.12}, "the 94 with 3 metals": {"r²SCAN": 5.4, "LAK": 5.05, "HSE06": 5.59, "semicore r²SCAN": 5.41}, "the 8 with 4 metals": {"r²SCAN": 3.38, "LAK": 3.21, "HSE06": 3.47, "semicore r²SCAN": 3.38}}}, "run_times": ["r²SCAN ground state, with core levels and field gradients, in VASP (180 atoms): 748 s on 16 vCPUs (Intel Xeon).", "LAK ground state, with core levels and field gradients, in VASP (180 atoms): 712 s on 16 vCPUs (Intel Xeon).", "HSE06 ground state, with core levels and field gradients, in VASP (180 atoms): 3,073 s on 16 vCPUs (Intel Xeon).", "semicore r²SCAN ground state, with core levels and field gradients, in VASP (180 atoms): 2,605 s on 16 vCPUs (Intel Xeon)."]}